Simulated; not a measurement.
{"material": "I4/mmm La₂BiO₂(103) on P4/mbm Nb₃Si₂(100)", "family": "joints between two conductors", "design": {"substrate": "Nb3Si2", "film": "La2BiO2", "fit": 1}, "method": "One abrupt interface between two stoichiometric slabs in vacuum, at 0 K, with the film strained to the substrate. Indices are on the axes of each space group's standard setting. Each crystal was relaxed beforehand in r²SCAN+rVV10 in VASP. The learned potential PET-MAD ranked its faces and endings, and with D3 chose the arrangement, and but for magnetic metals and some other magnets set the film's thinning and inner displacements and each slab's far face, which DFT holds as they are. r²SCAN+rVV10 in our DFT code (PAW, 480 eV, dipole correction) relaxed up to 6 Å on each side of the interface, and the same atoms of each slab alone, for up to three pairs of endings. The values are those of the pair with the highest work of separation less the cost of its two cuts, which is the potential's less what the bare slabs gain in DFT.", "check_against_measurements": {"summary": "The works were compared with published values for 30 pairs. The 6 pairs of solid elements, whose values rest on estimated surface energies, were 0.27 J/m² off (root mean square), but the 24 of a metal on a carbide, nitride or boride, mostly measured as liquid drops and then raised by 28% (the median by which the solid metals' calculated surface energies exceed their liquids' measured surface tensions), were 1.3 J/m² too high on average, and their differences hardly beat predicting none (1.15 against 1.26 J/m²). The work functions of 41 faces, nearly all of elements, were 0.31 eV off, and 0.11 eV too low on average. Works between other compounds, and the distance, are unchecked. About a fifth of the library was added after this comparison: most of its magnets, ordered alloys and semimetals, every crystal of over 24 atoms, and those with Pr, Nd or a noble gas.", "properties": {"work of separation": {"bar": "missed, with an error in a change of 1.18 J/m², against a bar of 0.45 and 1.44 for predicting no change", "least_change_taken_as_resolved": "1.45 J/m²"}, "contact potential": {"bar": "missed, with an error in a change of 0.41 eV, against a bar of 0.30 and 0.82 for predicting no change", "least_change_taken_as_resolved": "0.45 eV"}}}, "warnings": ["Nothing tests how far the two crystals would react in time, or whether this interface could be grown. Other faces, endings or oxygen contents can give very different values."], "substrate": {"formula": "Nb3Si2", "space_group": "P4/mbm", "lattice_lengths_A": [6.72, 6.72, 3.497], "face": "(100)", "cells_in_the_ending": 1, "outer_planes_before_relaxing": "Nb, NbSi at 1.0 Å, NbSi at 2.4 Å", "on_the_relaxed_bare_face": "each element's outermost atom lies at a depth of 0.0 Å for Nb and 0.5 Å for Si", "bare_work_function_eV": 3.41}, "film": {"formula": "La2BiO2", "space_group": "I4/mmm", "lattice_lengths_A": [4.058, 4.058, 14.129], "face": "(103)", "cells_in_the_ending": 1, "outer_planes_before_relaxing": "O, La₂Bi at 0.8 Å, O at 1.5 Å", "on_the_relaxed_bare_face": "each element's outermost atom lies at a depth of 0.0 Å for O, 0.5 Å for Bi and 0.7 Å for La", "note": "The lattice lengths are the unstrained crystal's, and the bare levels the strained film's.", "bare_work_function_eV": 3.61}, "fit": "3 cells of La₂BiO₂(103) on 5 of Nb₃Si₂(100), with [3-1-1] along [012], in 117.5 Å² and 160 atoms; the film is strained by +2.9% and +0.6% in the plane and −2.0% along its normal", "values": {"work_of_separation_J_per_m2": 1.93, "shortest_distance_across_A": 1.93, "contact_potential_eV": 0.2}, "standard_errors": {}, "definitions": {"work_of_separation_J_per_m2": "The energy to part the interface into two relaxed slabs, with the film still strained.", "shortest_distance_across_A": "The shortest distance between an atom of the substrate and one of the film.", "contact_potential_eV": "The film's work function less the substrate's, on the bare faces that join."}, "search": ["the learned potential PET-MAD, with D3's dispersion, relaxed 48 placings of 3 pairs of endings, and has a work of separation of 2.00 J/m² for this one", "Nb₃Si₂ ends, before relaxing and in one cell of its face, in Nb, NbSi at 1.0 Å, NbSi at 2.4 Å", "La₂BiO₂ ends, before relaxing and in one cell of its face, in O, La₂Bi at 0.8 Å, O at 1.5 Å"], "other_endings": ["in the same DFT with Nb₃Si₂ ending in NbSi, Nb at 1.2 Å, NbSi at 2.2 Å, which ranks 0.28 J/m² behind: contact potential −0.74 eV and work of separation 1.80 J/m², with a bare work function of 4.35 eV for Nb₃Si₂ and O–Nb nearest across (its joined cell's furthest atom, of Bi, moved 1.42 Å; less sure, for a rearranged joined cell)", "in the same DFT with Nb₃Si₂ ending in NbSi, NbSi at 1.5 Å, Nb at 2.5 Å, which ranks 0.68 J/m² behind: contact potential −0.82 eV and work of separation 1.27 J/m², with a bare work function of 4.42 eV for Nb₃Si₂ and O–Nb nearest across (its joined cell's furthest atom, of Bi, moved 1.66 Å; less sure, for a rearranged joined cell)"], "bonding": "shortest distance across 1.93 Å (O–Nb, the film's atom first); contacts within 1.17 times their covalent radii and 0.7 Å of both atoms' shortest: O–Nb 4.3 per nm² at 1.93–2.22 Å, Bi–Nb 4.3 per nm² at 2.88–3.55 Å, La–Nb 2.6 per nm² at 3.05–3.59 Å, La–Si 4.3 per nm² at 3.19–3.44 Å", "structure": {"cell_A": [[-6.995, 6.72, 0.0], [-10.492, -6.72, 0.0], [0.0, 0.0, 38.4]], "symbols": "Si Nb Nb Si Nb Si Nb Nb Si Nb Si Nb Nb Si Nb Si Nb Nb Si Nb Si Nb Nb Si Nb Si Nb Nb Si Nb Si Nb Nb Si Nb Si Nb Nb Si Nb Si Nb Nb Si Nb Si Nb Nb Si Nb Si Nb Nb Si Nb Si Nb Nb Si Nb Si Nb Nb Si Nb Si Nb Nb Si Nb Si Nb Nb Si Nb Si Nb Nb Si Nb Si Nb Nb Si Nb Si Nb Nb Si Nb Si Nb Nb Si Nb Si Nb Nb Si Nb O La Bi La O O La Bi La O O La Bi La O O La Bi La O O La Bi La O O La Bi La O O La Bi La O O La Bi La O O La Bi La O O La Bi La O O La Bi La O O La Bi La O", "substrate_atoms": 100, "positions_from_the_learned_potential_A": [[-6.99, -4.23, 6.95], [-5.24, -2.41, 7.5], [-12.24, 1.18, 8.4], [-6.99, -0.82, 8.52], [-6.99, -3.36, 9.51], [-13.99, 0.83, 10.32], [-5.25, -1.13, 10.67], [-12.24, 2.19, 11.7], [-6.99, -2.5, 11.98], [-13.99, 0.0, 12.84], [-6.99, -4.21, 13.69], [-5.25, -2.21, 13.99], [-12.23, 1.12, 15.02], [-7.02, -0.85, 15.36], [-6.99, -3.36, 16.15], [-14.04, 0.87, 17.01], [-5.27, -1.17, 17.32], [-12.21, 2.21, 18.15], [-6.95, -2.67, 18.72], [-13.51, -0.1, 19.33], [-10.49, 2.49, 6.95], [-8.74, 4.3, 7.5], [-8.74, 1.18, 8.4], [-3.5, -0.82, 8.52], [-10.49, 3.36, 9.51], [-10.49, 0.83, 10.32], [-8.74, 5.59, 10.67], [-8.74, 2.19, 11.7], [-10.49, 4.21, 11.98], [-10.49, 0.0, 12.84], [-10.49, 2.5, 13.69], [-8.74, 4.51, 13.99], [-8.73, 1.16, 15.05], [-3.5, -0.86, 15.33], [-10.47, 3.37, 16.21], [-10.41, 0.84, 17.05], [-1.76, -1.12, 17.37], [-8.73, 2.31, 18.35], [-10.54, 4.23, 18.84], [-10.56, 0.02, 19.51], [-6.99, 2.49, 6.95], [-5.24, 4.3, 7.5], [-5.25, 1.18, 8.4], [-6.99, 5.9, 8.52], [-6.99, 3.36, 9.51], [-7.0, 0.83, 10.32], [-15.74, -1.13, 10.67], [-5.25, 2.19, 11.7], [-6.99, 4.21, 11.98], [-6.99, 0.0, 12.84], [-6.99, 2.5, 13.69], [-5.25, 4.51, 13.99], [-5.27, 1.13, 15.02], [-6.99, 5.85, 15.36], [-6.99, 3.37, 16.26], [-7.02, 0.86, 17.09], [-15.73, -1.14, 17.4], [-5.25, 2.2, 18.33], [-6.98, 4.27, 18.89], [-6.92, -0.15, 19.52], [-3.5, 2.49, 6.95], [-12.24, -2.41, 7.5], [-1.75, 1.18, 8.4], [-13.99, -0.82, 8.52], [-13.99, -3.36, 9.51], [-3.5, 0.83, 10.32], [-12.24, -1.13, 10.67], [-12.24, -4.53, 11.7], [-13.99, -2.5, 11.98], [-3.5, 0.0, 12.84], [-3.5, 2.5, 13.69], [-12.24, -2.21, 13.99], [-1.74, 1.12, 15.01], [-14.01, -0.85, 15.33], [-3.53, 3.37, 16.18], [-3.55, 0.86, 16.94], [-12.25, -1.16, 17.26], [-12.27, -4.5, 18.12], [-13.95, -2.59, 18.82], [-3.5, 0.13, 19.38], [-10.49, -4.23, 6.95], [-8.74, -2.41, 7.5], [-8.74, -5.54, 8.4], [-10.49, -0.82, 8.52], [-10.49, -3.36, 9.51], [-10.49, -5.89, 10.32], [-8.74, -1.13, 10.67], [-8.74, -4.53, 11.7], [-10.49, -2.5, 11.98], [0.0, 0.0, 12.84], [-10.49, -4.21, 13.69], [-8.74, -2.21, 13.99], [-8.75, -5.57, 15.02], [-10.46, -0.84, 15.34], [-10.48, -3.35, 16.19], [-10.46, -5.86, 16.99], [-8.73, -1.19, 17.44], [-8.8, -4.48, 18.37], [-10.64, -2.52, 18.8], [-10.49, -6.52, 19.46], [-9.91, -4.27, 31.45], [-11.09, -2.46, 30.63], [-14.73, -0.79, 30.43], [-7.67, -3.93, 30.82], [-8.88, -2.06, 30.0], [-11.23, -2.26, 28.38], [-12.49, -0.35, 27.65], [-15.89, 1.01, 27.94], [-9.02, -1.87, 27.55], [-13.74, -2.25, 26.9], [-12.75, 0.03, 25.36], [-13.97, 1.99, 24.73], [-10.6, -3.48, 24.57], [-14.0, -1.86, 24.6], [-15.31, 0.09, 24.02], [-7.33, -4.27, 22.38], [-8.67, -2.54, 21.4], [-12.13, -0.85, 21.78], [-15.36, 0.41, 21.75], [-9.53, -4.78, 20.42], [-6.42, -2.03, 31.45], [-7.59, -0.22, 30.63], [-11.23, 1.45, 30.43], [-4.17, -1.69, 30.82], [-5.38, 0.18, 30.0], [-7.74, -0.02, 28.38], [-9.0, 1.89, 27.65], [-12.4, 3.25, 27.94], [-5.52, 0.37, 27.55], [-10.24, -0.01, 26.9], [-9.25, 2.27, 25.34], [-10.51, 4.17, 24.77], [-7.06, -1.21, 24.84], [-10.53, 0.4, 24.56], [-11.78, 2.34, 23.91], [-3.89, -2.05, 22.52], [-5.17, -0.04, 22.34], [-8.73, 1.4, 21.34], [-12.19, 2.98, 21.6], [-6.57, -1.46, 21.15], [-2.92, 0.21, 31.45], [-4.1, 2.02, 30.63], [-7.74, 3.69, 30.43], [-0.67, 0.55, 30.82], [-12.38, -4.3, 30.0], [-4.24, 2.22, 28.38], [-5.5, 4.13, 27.65], [-8.9, 5.49, 27.94], [-12.52, -4.11, 27.55], [-6.74, 2.23, 26.9], [-5.77, 4.49, 25.33], [-7.02, 6.38, 24.7], [-3.22, 1.25, 24.75], [-7.05, 2.66, 24.57], [-8.27, 4.58, 23.89], [-0.29, 0.04, 21.73], [-12.05, -4.61, 21.55], [-5.25, 3.36, 21.32], [-8.7, 4.88, 21.52], [-3.06, 0.31, 21.25]], "relaxed_positions_A": [[-6.99, -4.23, 6.95], [-5.24, -2.41, 7.5], [-12.24, 1.18, 8.4], [-6.99, -0.82, 8.52], [-6.99, -3.36, 9.51], [-13.99, 0.83, 10.32], [-5.25, -1.13, 10.67], [-12.24, 2.19, 11.7], [-6.99, -2.5, 11.98], [-13.99, 0.0, 12.84], [-6.99, -4.21, 13.69], [-5.25, -2.21, 13.99], [-12.22, 1.13, 15.01], [-7.01, -0.84, 15.37], [-7.0, -3.35, 16.16], [-14.01, 0.89, 17.03], [-5.27, -1.13, 17.36], [-12.17, 2.23, 18.15], [-6.94, -2.67, 18.71], [-13.39, -0.04, 19.41], [-10.49, 2.49, 6.95], [-8.74, 4.3, 7.5], [-8.74, 1.18, 8.4], [-3.5, -0.82, 8.52], [-10.49, 3.36, 9.51], [-10.49, 0.83, 10.32], [-8.74, 5.59, 10.67], [-8.74, 2.19, 11.7], [-10.49, 4.21, 11.98], [-10.49, 0.0, 12.84], [-10.49, 2.5, 13.69], [-8.74, 4.51, 13.99], [-8.73, 1.15, 15.03], [-3.5, -0.86, 15.36], [-10.45, 3.38, 16.24], [-10.39, 0.84, 17.06], [-1.78, -1.09, 17.4], [-8.73, 2.33, 18.35], [-10.54, 4.25, 18.9], [-10.59, -0.0, 19.54], [-6.99, 2.49, 6.95], [-5.24, 4.3, 7.5], [-5.25, 1.18, 8.4], [-6.99, 5.9, 8.52], [-6.99, 3.36, 9.51], [-7.0, 0.83, 10.32], [-15.74, -1.13, 10.67], [-5.25, 2.19, 11.7], [-6.99, 4.21, 11.98], [-6.99, 0.0, 12.84], [-6.99, 2.5, 13.69], [-5.25, 4.51, 13.99], [-5.27, 1.13, 15.02], [-6.99, 5.85, 15.38], [-6.98, 3.38, 16.3], [-7.01, 0.88, 17.12], [-15.73, -1.1, 17.41], [-5.25, 2.26, 18.34], [-6.98, 4.33, 18.96], [-7.03, -0.23, 19.52], [-3.5, 2.49, 6.95], [-12.24, -2.41, 7.5], [-1.75, 1.18, 8.4], [-13.99, -0.82, 8.52], [-13.99, -3.36, 9.51], [-3.5, 0.83, 10.32], [-12.24, -1.13, 10.67], [-12.24, -4.53, 11.7], [-13.99, -2.5, 11.98], [-3.5, 0.0, 12.84], [-3.5, 2.5, 13.69], [-12.24, -2.21, 13.99], [-1.75, 1.12, 15.0], [-14.01, -0.85, 15.35], [-3.54, 3.39, 16.21], [-3.56, 0.89, 16.97], [-12.23, -1.12, 17.31], [-12.27, -4.49, 18.16], [-13.96, -2.53, 18.89], [-3.5, 0.13, 19.41], [-10.49, -4.23, 6.95], [-8.74, -2.41, 7.5], [-8.74, -5.54, 8.4], [-10.49, -0.82, 8.52], [-10.49, -3.36, 9.51], [-10.49, -5.89, 10.32], [-8.74, -1.13, 10.67], [-8.74, -4.53, 11.7], [-10.49, -2.5, 11.98], [0.0, 0.0, 12.84], [-10.49, -4.21, 13.69], [-8.74, -2.21, 13.99], [-8.75, -5.59, 15.01], [-10.46, -0.85, 15.35], [-10.48, -3.34, 16.2], [-10.49, -5.85, 16.99], [-8.72, -1.18, 17.42], [-8.81, -4.48, 18.28], [-10.63, -2.53, 18.83], [-10.63, -6.38, 19.53], [-10.02, -4.23, 31.49], [-11.19, -2.42, 30.67], [-14.83, -0.75, 30.48], [-7.77, -3.89, 30.87], [-8.98, -2.02, 30.04], [-11.34, -2.23, 28.42], [-12.6, -0.31, 27.69], [-16.0, 1.05, 27.98], [-9.12, -1.83, 27.6], [-13.84, -2.21, 26.94], [-12.84, 0.05, 25.39], [-14.08, 1.98, 24.71], [-10.54, -3.4, 24.65], [-14.09, -1.86, 24.63], [-15.41, 0.08, 23.98], [-7.37, -4.37, 22.36], [-8.71, -2.68, 21.42], [-12.1, -0.91, 21.84], [-15.39, 0.21, 21.7], [-9.4, -4.89, 20.34], [-6.52, -1.99, 31.49], [-7.7, -0.18, 30.67], [-11.34, 1.49, 30.48], [-4.27, -1.65, 30.87], [-5.48, 0.22, 30.04], [-7.84, 0.01, 28.42], [-9.1, 1.93, 27.69], [-12.5, 3.29, 27.98], [-5.62, 0.41, 27.6], [-10.34, 0.03, 26.94], [-9.34, 2.29, 25.37], [-10.61, 4.21, 24.81], [-7.13, -1.26, 24.92], [-10.6, 0.42, 24.58], [-11.86, 2.34, 23.94], [-3.97, -2.04, 22.57], [-5.34, -0.03, 22.37], [-8.68, 1.37, 21.35], [-12.19, 2.97, 21.63], [-6.64, -1.55, 21.2], [-3.02, 0.25, 31.49], [-4.2, 2.06, 30.67], [-7.84, 3.73, 30.48], [-0.78, 0.59, 30.87], [-12.48, -4.26, 30.04], [-4.34, 2.25, 28.42], [-5.6, 4.17, 27.69], [-9.0, 5.53, 27.98], [-12.62, -4.07, 27.6], [-6.85, 2.27, 26.94], [-5.86, 4.55, 25.4], [-7.12, 6.44, 24.75], [-3.4, 1.08, 24.93], [-7.14, 2.71, 24.6], [-8.36, 4.64, 23.94], [-0.41, 0.17, 21.72], [-12.41, -4.52, 21.75], [-5.24, 3.34, 21.72], [-8.74, 4.89, 21.56], [-3.21, 0.31, 21.32]], "largest_force_eV_per_A": 0.066}, "run_times": ["structure search with the learned potential PET-MAD and D3 (160 atoms): 332 s on 16 vCPUs (AMD EPYC).", "r²SCAN+rVV10 relaxation of a slab in our DFT code, 7 runs (60 to 160 atoms): 106 to 722 s each on 16 vCPUs (AMD EPYC).", "r²SCAN+rVV10 single point of a slab in our DFT code, 3 runs (160 atoms): 312 to 341 s each on 60 vCPUs (Intel Xeon).", "r²SCAN+rVV10 single point of a slab in our DFT code, 4 runs (60 to 100 atoms): 77 to 162 s each on 16 vCPUs (AMD EPYC)."]}